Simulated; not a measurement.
{"formula": "Sc4MgIn3", "space_group": "Pmma", "property": "Bader charges", "method": {"name": "r²SCAN, with Bader's analysis of the density", "program": "our DFT code", "known_error": "In our tests on over 100 crystals, our DFT code's and VASP's mean charges of an element differed by 0.01 e in the median, and by about 0.3 e at most, in perchlorates, where our DFT code's match a calculation with all the electrons."}, "notes": ["Sites are numbered by element in the order of the structure's list, and are given only where an element's atoms differ by 0.05 e or more.", "A Bader charge is not an oxidation state: in a salt it's usually smaller, and in an alloy it also counts how the atoms share the space.", "Our own script averages the atoms' charges, and gives any maximum of the density on a bond between two like atoms of a non-metal or metalloid to those atoms.", "Electrons between the atoms, as in an electride, count as an atom's unless the density has a maximum there."], "caution": "The crystal's structure or ground state is in some doubt; see the notes after the results.", "values": {"mean_charges_e": {"Sc": 1.2, "Mg": 0.5, "In": -1.77}, "charges_of_unlike_sites_e": {"In1": -1.95, "In2": -2.0, "In3": -1.36}, "mean_basin_volumes_Å3": {"Sc": 14.6, "Mg": 15.1, "In": 35.1}}, "structure": {"cell": {"a": 10.328, "b": 6.468, "c": 5.355}, "sites": [["Sc", "4g", 0, 0.2512, 0], ["Sc", "4k", 0.25, 0.2521, 0.3773], ["Mg", "2c", 0, 0, 0.5], ["In", "2d", 0, 0.5, 0.5], ["In", "2e", 0.25, 0, 0.8689], ["In", "2f", 0.25, 0.5, 0.8742]], "relaxed_in": "r²SCAN", "starting_structure": "a calculated one from the Alexandria database"}, "ground_state": {"method": "r²SCAN", "program": "our DFT code", "energy_above_hull_meV_per_atom": 25, "magnetic_order": "antiferromagnetic"}, "notes_on_the_results": {"notes": ["The remaining notes are on the crystal's structure and ground state.", "DFT often gives a metal weak moments that the real one lacks, so this one's may not be real."]}, "run_times": {"this_property": ["Our DFT code, r²SCAN single point with Bader charges (32 atoms, 128 k-points, spin-polarised): 2.0 min on 16 vCPUs (AMD EPYC)."]}}